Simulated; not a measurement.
{"material": "amorphous Si₆₉Al₃₁ oxide", "family": "silicate glasses and oxynitrides", "design": {"base": "Si", "second": "Al", "second_percent": 31, "third": null, "third_percent": 0, "fourth": null, "fourth_percent": 0, "nitrogen": 0}, "nominal_atomic_percent": {"Al": 10.9, "O": 64.85, "Si": 24.25}, "method": "One cell of this glass, which learned potentials quenched from the melt and DFT then relaxed. One cell's values scatter about the glass's. Springs kept the hot anions from pairing. So fast a quench leaves more disorder than a real glass has, and the composition may really crystallise or unmix. VASP then calculated the cells in r²SCAN+rVV10 at one k-point, without spin. A cell counts as relaxed if no force is over 0.15 eV/Å. A learned potential proposes how the ions follow a strain or a field, and directions in which it slides are pinned. That can leave one cell's modulus a fifth too high. The moduli are Voigt's averages, an upper bound. Neighbours are counted within 1.32 times the cation's usual distance to its three nearest anions, and their means are over the cations. The mean bond length averages each kind of bond's median. The formation energy is from the elements' crystals and molecules, whose runs had their own cutoff and k-meshes, with no correction. The electrons' responses are plain r²SCAN's. The spectrum is of independent electrons on a finer mesh, with the empty bands raised by HSE06's shift. Tauc's line is fitted where α is 30,000 to 200,000 per cm, and no gap is given where it ends well below the cells' lowest transitions. The index is at 633 nm, from ε∞ in a finite field, with that spectrum's dispersion.", "check_against_measurements": {"summary": "Against measurements on dense films and bulk glasses of oxides and oxynitrides, this method's mean error, and its root-mean-square error in a change, were: density 1% low and 5% (45 cases); Young's modulus 18% low and 21% (29 cases); index 1% high and 3% (34 cases); dielectric constant κ 3% low and 37% (76 cases); Tauc gap 13% low and 23% (31 cases, and 1 with no value). Over amorphous materials of all sorts, they were 1% high and 2% for 50 bond lengths, and 1% high and 13% for 53 coordination numbers. No formation energy or thermal conductivity was compared.", "properties": {"density": {"bar": "met", "least_change_taken_as_resolved": "12%"}, "Young's modulus": {"bar": "missed, with an error in a change of 21% (23% among films), against a bar of 11% and 64% for predicting no change", "least_change_taken_as_resolved": "26%"}, "refractive index": {"bar": "missed, with an error in a change of 4.1% among films, against a bar of 3.5% and 19% for predicting no change", "least_change_taken_as_resolved": "7%"}, "dielectric constant κ": {"bar": "missed, with an error in a change of 37% (45% among films), against a bar of 15% and 90% for predicting no change", "least_change_taken_as_resolved": "45%"}, "Tauc gap": {"bar": "missed, with an error in a change of 23%, against a bar of 9% and 39% for predicting no change", "least_change_taken_as_resolved": "26%"}, "mean bond length": {"bar": "missed, with an error in a change of 2.7% among films, against a bar of 2% and 22% for predicting no change", "least_change_taken_as_resolved": "4%"}, "mean coordination number": {"bar": "missed, with an error in a change of 13% (15% among films), against a bar of 10% and 69% for predicting no change", "least_change_taken_as_resolved": "17%"}}}, "atoms_in_the_cell": {"Al": 10, "O": 63, "Si": 24}, "density_g_per_cm3": 2.393, "youngs_modulus_gpa": 61.682, "mean_coordination": 4.0, "mean_bond_length_angstrom": 1.654, "formation_energy_ev_per_atom": -2.972, "bulk_modulus_gpa": 34.396, "shear_modulus_gpa": 25.677, "failures": [], "structure_from_the_learned_potential": {"cubic_cell_side_angstrom": 11.085, "positions_angstrom": {"Al": [[6.379, 7.259, 11.021], [1.089, 4.005, 4.212], [2.166, 7.278, 4.225], [10.814, 1.069, 8.583], [9.068, 10.111, 1.903], [5.538, 4.073, 7.878], [8.118, 8.272, 6.387], [11.082, 6.144, 2.85], [2.564, 5.595, 7.321], [9.714, 3.094, 10.067]], "O": [[1.111, 5.833, 4.237], [9.835, 9.175, 0.636], [6.72, 8.015, 9.561], [9.81, 8.641, 6.243], [7.072, 4.315, 7.166], [8.964, 1.533, 4.919], [6.639, 1.061, 5.778], [7.847, 6.688, 0.581], [6.418, 3.619, 1.052], [0.111, 2.91, 5.15], [1.365, 10.368, 2.015], [0.235, 7.351, 10.497], [9.451, 1.262, 9.81], [5.451, 9.2, 3.176], [6.921, 1.747, 10.428], [0.749, 9.876, 10.09], [10.635, 2.936, 8.464], [8.243, 3.943, 10.13], [3.433, 1.074, 2.278], [8.517, 0.464, 1.105], [0.136, 0.247, 5.134], [10.865, 5.456, 8.817], [1.391, 9.069, 4.344], [8.653, 3.668, 2.387], [6.193, 4.303, 3.573], [4.876, 2.617, 7.201], [10.525, 10.697, 7.719], [2.54, 0.409, 4.496], [1.314, 4.474, 6.912], [7.257, 8.402, 4.932], [10.22, 9.755, 3.144], [2.219, 6.349, 8.825], [2.164, 9.908, 6.54], [2.876, 6.743, 5.871], [6.916, 1.925, 3.186], [3.192, 9.981, 8.846], [7.641, 10.697, 3.721], [0.869, 7.651, 2.48], [5.462, 6.404, 5.204], [6.819, 6.66, 2.97], [0.077, 4.352, 2.663], [9.685, 4.654, 6.679], [4.458, 8.423, 6.956], [5.109, 7.522, 1.004], [9.473, 6.614, 2.7], [10.513, 3.094, 0.494], [10.574, 1.816, 2.882], [4.392, 5.563, 7.39], [5.656, 4.048, 9.623], [1.42, 0.982, 8.892], [3.53, 7.469, 3.2], [7.557, 9.47, 7.53], [4.531, 1.85, 4.704], [7.597, 10.389, 10.044], [4.487, 0.014, 6.758], [7.978, 5.497, 5.008], [2.468, 3.091, 3.748], [0.484, 8.038, 8.01], [2.693, 0.289, 11.029], [7.868, 8.757, 2.283], [8.053, 6.764, 7.248], [9.487, 8.812, 9.146], [3.675, 9.552, 1.458]], "Si": [[8.108, 7.081, 2.098], [5.099, 1.421, 6.167], [2.042, 10.82, 9.671], [3.628, 9.851, 7.285], [7.043, 3.385, 2.523], [7.726, 9.144, 9.057], [7.504, 1.083, 4.428], [6.967, 9.228, 3.64], [4.468, 6.907, 6.343], [6.785, 3.381, 10.554], [10.166, 3.169, 2.043], [1.523, 10.52, 5.2], [3.234, 1.689, 3.777], [2.816, 10.897, 1.467], [10.519, 1.603, 4.522], [0.703, 6.781, 9.05], [10.664, 8.832, 10.455], [6.59, 5.713, 4.244], [8.19, 5.3, 6.618], [10.937, 4.345, 7.613], [4.434, 8.353, 2.212], [0.586, 9.219, 2.837], [10.404, 9.115, 7.622], [8.11, 0.69, 10.659]]}}, "structure_relaxed_by_dft": {"cubic_cell_side_angstrom": 11.064, "positions_angstrom": {"Al": [[6.338, 7.218, 10.972], [1.083, 4.005, 4.206], [2.145, 7.276, 4.225], [10.788, 1.063, 8.56], [9.036, 10.104, 1.903], [5.528, 4.081, 7.871], [8.112, 8.258, 6.362], [11.061, 6.134, 2.845], [2.57, 5.59, 7.314], [9.706, 3.089, 10.041]], "O": [[1.098, 5.828, 4.243], [9.813, 9.175, 0.638], [6.69, 7.997, 9.524], [9.807, 8.612, 6.216], [7.062, 4.303, 7.151], [8.946, 1.526, 4.914], [6.629, 1.057, 5.783], [7.815, 6.665, 0.552], [6.406, 3.61, 1.053], [0.106, 2.915, 5.148], [1.359, 10.371, 2.025], [0.236, 7.337, 10.492], [9.433, 1.263, 9.787], [5.431, 9.172, 3.164], [6.901, 1.754, 10.384], [0.748, 9.86, 10.068], [10.62, 2.92, 8.44], [8.239, 3.942, 10.119], [3.448, 1.07, 2.281], [8.492, 0.478, 1.102], [0.138, 0.252, 5.137], [10.855, 5.43, 8.819], [1.386, 9.058, 4.342], [8.636, 3.649, 2.393], [6.175, 4.288, 3.571], [4.865, 2.62, 7.211], [10.503, 10.671, 7.699], [2.543, 0.406, 4.495], [1.33, 4.459, 6.906], [7.249, 8.369, 4.91], [10.188, 9.755, 3.145], [2.232, 6.332, 8.826], [2.163, 9.884, 6.542], [2.868, 6.74, 5.868], [6.892, 1.908, 3.184], [3.196, 9.951, 8.847], [7.621, 10.668, 3.709], [0.86, 7.644, 2.481], [5.454, 6.396, 5.183], [6.806, 6.64, 2.948], [0.074, 4.347, 2.664], [9.679, 4.656, 6.667], [4.464, 8.411, 6.944], [5.082, 7.487, 0.991], [9.455, 6.599, 2.67], [10.501, 3.08, 0.491], [10.562, 1.806, 2.879], [4.396, 5.554, 7.372], [5.651, 4.081, 9.614], [1.419, 0.977, 8.85], [3.51, 7.451, 3.2], [7.559, 9.46, 7.501], [4.523, 1.857, 4.713], [7.584, 10.364, 10.024], [4.478, 0.019, 6.76], [7.971, 5.486, 4.992], [2.458, 3.088, 3.74], [0.486, 8.003, 7.995], [2.678, 0.31, 11.01], [7.849, 8.738, 2.261], [8.041, 6.756, 7.233], [9.469, 8.786, 9.125], [3.659, 9.532, 1.445]], "Si": [[8.089, 7.064, 2.067], [5.09, 1.423, 6.175], [2.042, 10.805, 9.651], [3.628, 9.828, 7.285], [7.026, 3.368, 2.524], [7.709, 9.123, 9.031], [7.486, 1.071, 4.426], [6.949, 9.198, 3.621], [4.467, 6.898, 6.325], [6.775, 3.389, 10.535], [10.151, 3.161, 2.041], [1.524, 10.502, 5.204], [3.233, 1.69, 3.776], [2.811, 10.885, 1.464], [10.5, 1.6, 4.52], [0.711, 6.759, 9.051], [10.642, 8.819, 10.44], [6.581, 5.701, 4.229], [8.181, 5.29, 6.603], [10.928, 4.33, 7.599], [4.41, 8.325, 2.198], [0.575, 9.214, 2.834], [10.391, 9.088, 7.603], [8.089, 0.693, 10.63]]}}, "run_times": ["melt and quench on the learned potential PET-MAD-S 1.6 (with VASP's single points, to correct its pressure), 6 runs (97 to 102 atoms): 2,769 to 5,760 s each on 4 vCPUs (AMD EPYC, Intel Xeon).", "r²SCAN+rVV10 relaxation in VASP, 6 runs (97 to 102 atoms): 228 to 786 s each on 16 vCPUs (AMD EPYC, Intel Xeon).", "r²SCAN response to a field in VASP, 4 runs (97 to 102 atoms): 565 to 1,538 s each on 16 vCPUs (AMD EPYC, Intel Xeon).", "r²SCAN+rVV10 force constants in VASP, 4 runs (97 to 102 atoms): 450 to 543 s each on 16 vCPUs (AMD EPYC, Intel Xeon).", "r²SCAN+rVV10 elastic constants in VASP, 6 runs (97 to 102 atoms): 591 to 1,081 s each on 16 vCPUs (AMD EPYC, Intel Xeon).", "HSE06 levels in VASP, 4 runs (97 to 102 atoms): 86 to 143 s each on 16 vCPUs (AMD EPYC).", "r²SCAN optical spectrum in VASP, 4 runs (97 to 102 atoms): 434 to 539 s each on 16 vCPUs (AMD EPYC, Intel Xeon).", "r²SCAN response to a field in VASP (again, by damped steps, as the Born charges had missed their sum rule), 2 runs (97 to 102 atoms): 1,861 to 1,974 s each on 16 vCPUs (AMD EPYC)."]}